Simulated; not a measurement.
{"formula": "SrCu(TeO3)2", "space_group": "C2/c", "property": "altermagnetism and spin splitting", "method": {"name": "r²SCAN+U (U = 3 eV on Cu)", "program": "dft", "known_error": "Its classing of a given order agreed with a second analysis for all 137 antiferromagnets in our tests, so it is as sure as the calculated order and structure."}, "notes": ["These values belong to the calculated collinear order, which may well not be the real one, and another order would have others.", "In the calculated order, spins are opposed in half of the Cu–Cu pairs at 4.90 Å and in all at 5.34 Å. The real crystal's pattern can be another.", "The values leave out spin–orbit coupling.", "The remaining notes are on the crystal's structure and ground state.", "In our tests on ten oxides and oxychlorides of divalent Cu, the gap in r²SCAN with a U missed measured ones by 0.4 eV on average, and was from 1.0 too narrow to 0.4 too wide.", "r²SCAN+U can choose the wrong magnetic order, or give one to a crystal that really has none."], "caution": "The crystal's structure or ground state is in some doubt; see the notes after the results.", "structure": {"cell": {"a": 8.222, "b": 5.342, "c": 15.091, "beta": 89.93}, "sites": [["Sr", "4e", 0, 0.0616, 0.25], ["Cu", "4a", 0, 0, 0], ["Te", "8f", 0.1545, 0.5027, 0.0895], ["O", "8f", 0.0465, 0.1899, 0.6061], ["O", "8f", 0.0314, 0.2924, 0.4228], ["O", "8f", 0.1992, 0.4287, 0.2056]], "relaxed_in": "r²SCAN+U (U = 3 eV on Cu)", "starting_structure": "a calculated one from the Open Quantum Materials Database"}, "values": {"is_altermagnet": false, "largest_spin_moment_within_a_sphere_μB": 0.68, "best_other_order_less_best_altermagnet_meV_per_magnetic_atom": -3.2}, "ground_state": {"method": "r²SCAN+U", "program": "dft", "energy_above_hull_meV_per_atom": 50, "magnetic_order": "antiferromagnetic"}, "notes_on_the_results": {"notes": ["It isn't an altermagnet, since a translation takes one spin's atoms to the other's, which makes the two spins' bands the same at every k-point. Of the orders that were searched, the best altermagnet lies 3.2 meV per Cu higher. That compares the best order of each sort on the structure and k-points of the search's rougher runs, and so leaves out what each gains by relaxing.", "The remaining notes are on the crystal's structure and ground state.", "The crystal lies 50 meV per atom above another structure of this formula, in space group P4_132."]}}